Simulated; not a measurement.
{"formula": "CuCrO2", "space_group": "P6_3/mmc", "property": "electric field gradients and quadrupole couplings", "method": {"name": "r²SCAN+U (U = 1 eV on Cr)", "program": "dft", "known_error": "In our tests on 74 crystals, none a known magnet or with a U, 83 quadrupole couplings lay typically 10% from the measured ones, but small ones can be far off, and in four salts with nearly degenerate d orbitals Fe's Mössbauer splittings were mostly 1.6 to 3 times too large."}, "notes": ["The gradients are for atoms at rest. Vzz is the tensor's principal value of largest size. A coupling is the size of eQVzz/h, for the isotope's tabulated quadrupole moment Q (Stone, IAEA, INDC(NDS)-0833, 2021).", "The gradients are those of the magnetic state, whose order, uneven filling of the orbitals or slight distortion can give a site a gradient or an asymmetry that the structure's symmetry forbids. Where it makes a site's atoms differ, the largest is given. An NQR line leaves out the hyperfine field of that order, which would split it.", "The remaining notes are on the crystal's structure and ground state.", "In our tests on oxides, the gap in r²SCAN with a U missed measured ones by 0.5 eV on average, and was about as often too wide as too narrow.", "r²SCAN+U can choose the wrong magnetic order, or give one to a crystal that really has none."], "caution": "The crystal's structure or ground state is in some doubt; see the notes after the results.", "structure": {"cell": {"a": 2.972, "c": 11.398}, "sites": [["Cu", "2c", "1/3", "2/3", 0.25], ["Cr", "2a", 0, 0, 0], ["O", "4f", "1/3", "2/3", 0.0888]], "relaxed_in": "r²SCAN+U (U = 1 eV on Cr)", "starting_structure": "a measured one from the Crystallography Open Database"}, "values": {"sites": {"Cu": {"Vzz_1e21_V_per_m2": -7.98, "asymmetry": 0.0, "Vzz_axis": "along c (towards a neighbouring O)", "isotope": "63Cu", "quadrupole_coupling_size_MHz": 42.4, "highest_NQR_line_MHz": 21.2}, "Cr": {"Vzz_1e21_V_per_m2": 1.43, "asymmetry": 0.16, "isotope": "53Cr", "quadrupole_coupling_size_MHz": 5.18, "highest_NQR_line_MHz": 2.6}, "O": {"Vzz_1e21_V_per_m2": 2.71, "asymmetry": 0.05, "isotope": "17O", "quadrupole_coupling_size_MHz": 1.68, "highest_NQR_line_MHz": 0.502}}}, "ground_state": {"method": "r²SCAN+U", "program": "dft", "energy_above_hull_meV_per_atom": 0, "magnetic_order": "antiferromagnetic"}, "notes_on_the_results": {"notes": ["By Löwdin's projections, Cu's d orbitals hold 9.65 electrons, and dxy + dx²−y² − (dxz + dyz)/2 − dz² is +0.30, with z along the axis of Vzz. These counts move charge from anions to cations, so they compare only between sites with like neighbours, and to about 0.03 electron. A positive imbalance makes Vzz more positive, but uneven p orbitals, which aren't counted, often outweigh it.", "The remaining notes are on the crystal's structure and ground state.", "In its magnetic order, a distortion strains the crystal by up to 0.3% and shifts atoms by up to 0.01 Å, which is averaged out in the structure that is given."]}, "run_times": {"this_property": ["r²SCAN+U single point with electric field gradients (32 atoms, 192 k-points, spin-polarised): 61 s on 16 vCPUs (AMD EPYC).", "r²SCAN+U single point (32 atoms, 192 k-points, spin-polarised): 75 s on 16 vCPUs (AMD EPYC).", "Together these used 36 vCPU-minutes."]}}